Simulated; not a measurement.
{"series": "Core levels after a step on several surfaces: NH₃ replaces a surface OH with NH₂, releasing H₂O", "what_changes": "the surface", "about": "These values are gathered from the members' own records, and the series may have further members that aren't given here. A pair of members is compared in the methods that have both. The methods disagree on it if two put it in opposite orders, each by more than any stated margin, and it's otherwise too close to tell if one is within that margin. Signs are counted likewise. A percentage is null where the mean size is within the margin. Agreement between methods doesn't show that they're right.", "quantities": [{"quantity": "N 1s binding energy from the clean face's vacuum level, in eV", "methods_and_checks": ["Plane-wave PAW DFT in VASP 6.6.1, as the difference of total energies with and without a core hole, corrected on a surface for the hole's periodic images. Each functional takes the same structure, which r²SCAN+rVV10 in our DFT code relaxed, mostly from a learned potential's proposal. Each element's binding energies are tied to one measured line, so the functionals' agreement on their size shows little, and it's their changes between members that test them. The runs have a frozen core, and on our test molecules r²SCAN's 2p shifts of Al, Si, P and S were on average 6 to 7% larger than all-electron PySCF's, by up to 0.6 eV, and some metals' were off by as large a share or more. A small shift whose initial- and final-state parts nearly cancel can be off by a larger one. A member with unlike atoms of an element gives the sort that its note names. Unless the quantity names an element, that atom can be of another element from one member to the next, as the one that binds comes first. Outside metals each face has its own zero, its vacuum level, so a change of binding energy between faces includes that of their potentials, and spectra wouldn't show it as it stands. Members can differ in their site and coverage, and their own records have the known errors."], "members": [{"member": "hydroxylated bixbyite In₂O₃(111), with 3.4 bridging OH per nm²", "note": "1s of N in NH2, bonded to 2 H, and to 2 In of the surface", "r²SCAN": 402.32, "HSE06": 402.36, "PBEsol": 402.4}, {"member": "hydroxylated wurtzite ZnO(0001), with 5.6 bridging OH per nm²", "note": "1s of N in NH2, bonded to 2 H, and to 2 Zn of the surface; its own record has a doubt", "r²SCAN": 401.26, "HSE06": 401.28, "PBEsol": 401.35}, {"member": "hydroxylated β-Ga₂O₃(010), with 5.8 terminal OH and 5.8 bridging OH per nm²", "note": "1s of N in NH2, bonded to 2 H, and to Ga of the surface; its sort is unchecked against measurements", "r²SCAN": 403.13, "HSE06": 403.17, "PBEsol": 403.15}], "agreement": {"margin": 0.1, "all methods": {"on_each_member's_sign": {"agree": 3, "disagree": 0}, "on_each_pair's_order": {"agree": 3, "disagree": 0}}, "HSE06 against r²SCAN": {"on_each_member's_sign": {"agree": 3, "disagree": 0}, "on_each_pair's_order": {"agree": 3, "disagree": 0}, "mean_difference": 0.0333, "mean_absolute_difference_as_percent_of_the_mean_size": 0.0, "mean_absolute_difference_in_changes_between_members_as_percent_of_their_mean_size": 1.1}, "PBEsol against r²SCAN": {"on_each_member's_sign": {"agree": 3, "disagree": 0}, "on_each_pair's_order": {"agree": 3, "disagree": 0}, "mean_difference": 0.0633, "mean_absolute_difference_as_percent_of_the_mean_size": 0.0, "mean_absolute_difference_in_changes_between_members_as_percent_of_their_mean_size": 3.7}}}, {"quantity": "shift from the substrate's own line, of a surface atom that the species has changed, in eV", "methods_and_checks": ["Plane-wave PAW DFT in VASP 6.6.1, as the difference of total energies with and without a core hole, corrected on a surface for the hole's periodic images. Each functional takes the same structure, which r²SCAN+rVV10 in our DFT code relaxed, mostly from a learned potential's proposal. Each element's binding energies are tied to one measured line, so the functionals' agreement on their size shows little, and it's their changes between members that test them. The runs have a frozen core, and on our test molecules r²SCAN's 2p shifts of Al, Si, P and S were on average 6 to 7% larger than all-electron PySCF's, by up to 0.6 eV, and some metals' were off by as large a share or more. A small shift whose initial- and final-state parts nearly cancel can be off by a larger one. A member with unlike atoms of an element gives the sort that its note names. Unless the quantity names an element, that atom can be of another element from one member to the next, as the one that binds comes first. Outside metals each face has its own zero, its vacuum level, so a change of binding energy between faces includes that of their potentials, and spectra wouldn't show it as it stands. Members can differ in their site and coverage, and their own records have the known errors."], "members": [{"member": "hydroxylated bixbyite In₂O₃(111), with 3.4 bridging OH per nm²", "note": "3d5/2 of surface In bonded to 5 O, and to N of the species", "r²SCAN": 0.14, "HSE06": 0.14, "PBEsol": 0.13}, {"member": "hydroxylated wurtzite ZnO(0001), with 5.6 bridging OH per nm²", "note": "2p3/2 of surface Zn bonded to 3 O, and to N of the species; its own record has a doubt. Its polar slab has a field that, by a PBEsol test of one ending, lowers the top's lines against the substrate's own by roughly 0.2 eV, which can be most of a shift.", "r²SCAN": 0.12, "HSE06": 0.18, "PBEsol": 0.1}, {"member": "hydroxylated β-Ga₂O₃(010), with 5.8 terminal OH and 5.8 bridging OH per nm²", "note": "2p3/2 of surface Ga bonded to 4 O, and to N of the species; its sort is unchecked against measurements", "r²SCAN": 0.03, "HSE06": 0.01, "PBEsol": 0.05}], "agreement": {"margin": 0.1, "all methods": {"on_each_member's_sign": {"agree": 1, "disagree": 0, "too_close_to_tell": 2}, "on_each_pair's_order": {"agree": 0, "disagree": 0, "too_close_to_tell": 3}}, "HSE06 against r²SCAN": {"on_each_member's_sign": {"agree": 2, "disagree": 0, "too_close_to_tell": 1}, "on_each_pair's_order": {"agree": 1, "disagree": 0, "too_close_to_tell": 2}, "mean_difference": 0.0133, "mean_absolute_difference_as_percent_of_the_mean_size": null, "mean_absolute_difference_in_changes_between_members_as_percent_of_their_mean_size": null}, "PBEsol against r²SCAN": {"on_each_member's_sign": {"agree": 1, "disagree": 0, "too_close_to_tell": 2}, "on_each_pair's_order": {"agree": 0, "disagree": 0, "too_close_to_tell": 3}, "mean_difference": -0.00333, "mean_absolute_difference_as_percent_of_the_mean_size": null, "mean_absolute_difference_in_changes_between_members_as_percent_of_their_mean_size": null}}}]}